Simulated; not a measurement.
{"formula": "Ca2SnSe3", "space_group": "Immm", "property": "relaxed structure and formation energy", "method": {"name": "r²SCAN+rVV10", "program": "dft", "known_error": "On compounds with a large volume per atom in our tests, it missed measured formation enthalpies by 0.06 eV per atom and volumes by 1.7% on average. Its competing phases and elements may have used any of our builds. Put on one zero, their energies agreed within 0.13 meV per atom in nine of ten, but about one magnetic run in fifty ended in another state."}, "notes": ["A learned potential took the relaxation's first steps, and DFT finished it. No distortion of lower symmetry was looked for, except any that an order of spins or orbitals brings, so the crystal may be unstable against one.", "The values with spin–orbit coupling rest on a further run, with no atom moved. All the others leave it out.", "The hull is built from a list of measured and predicted phases of these elements, in the same method. Most of those were relaxed by a learned potential and then loosely by DFT, which in a few left the potential's cell as it was.", "A label such as Se1 counts that element's sites, in the structure's order.", "The formation energy is relative to fcc Ca, grey Sn and trigonal Se.", "Our list of phases has no other structure of this formula, so none was compared.", "The gap in r²SCAN+rVV10 is typically 20 to 30% too narrow, by our tests."], "structure": {"cell": {"a": 4.2, "b": 5.942, "c": 12.692}, "sites": [["Ca", "4i", 0, 0, 0.3346], ["Sn", "2a", 0, 0, 0], ["Se", "2d", 0.5, 0, 0.5], ["Se", "4j", 0.5, 0, 0.1707]], "relaxed_in": "r²SCAN+rVV10", "before_relaxation": {"source": "a calculated one from the Alexandria database", "space_group": "Immm", "cell": {"a": 4.243, "b": 5.992, "c": 12.816}, "sites": [["Ca", "4i", 0, 0, 0.3346], ["Sn", "2a", 0, 0, 0], ["Se", "2d", 0.5, 0, 0.5], ["Se", "4j", 0.5, 0, 0.171]]}}, "values": {"formation_energy_eV_per_atom": -1.678, "energy_above_hull_meV_per_atom": 39, "cohesive_energy_eV_per_atom": 4.35, "band_gap_eV": 1.44, "gap_is_direct": false, "least_direct_gap_eV": 1.51, "density_g_per_cm3": 4.57, "volume_Å3_per_atom": 26.4, "magnetic_order": "none", "formation_energy_with_spin_orbit_eV_per_atom": -1.673, "band_gap_with_spin_orbit_eV": 1.39, "least_direct_gap_with_spin_orbit_eV": 1.45, "dimensions_of_bonding": 3, "is_polar": false, "nearest_neighbours_Å": {"Ca–Se": 2.96, "Sn–Se": 2.97}, "neighbours": {"Ca": "6 Se (2 at 2.96 and 4 at 2.97 Å) [CaSe₆ octahedron]", "Sn": "6 Se (2 at 2.97 and 4 at 3.02 Å) [SnSe₆ octahedron]", "Se1": "4 Ca at 2.97 Å and 2 Sn at 2.97 Å", "Se2": "4 Ca (2 at 2.96 and 2 at 2.97 Å) and 2 Sn at 3.02 Å"}, "lowest_mixture_of_other_formulas": [{"formula": "CaSe", "space_group": "Fm-3m", "share_of_atoms": 0.667, "formation_energy_eV_per_atom": -2.337, "structure_is_from": "the Materials Project"}, {"formula": "SnSe", "space_group": "Pnma", "share_of_atoms": 0.333, "formation_energy_eV_per_atom": -0.478, "structure_is_from": "the Materials Project"}], "energy_above_that_mixture_meV_per_atom": 39}, "notes_on_the_results": {"notes": ["Through its 6 Se, Ca shares edges with 7 Ca and 5 Sn, and corners with 4 Ca (Ca–Se–Ca 177 to 180°) and 2 Sn. Through its 6 Se, Sn shares edges with 10 Ca and 2 Sn, and corners with 4 Ca and 2 Sn (Sn–Se–Sn 180°).", "No moments survive from a start with parallel spins.", "The band gap is indirect, from the zone-boundary point k = (0, 0.5, 0.5) to the zone-boundary point k = (0.5, 0.5, 0). The least direct gap lies at the zone-boundary point k = (0, 0.5, 0.5). Here k is in the reciprocal axes of the conventional cell."]}, "run_times": {"relaxation_and_ground_state": ["The learned potential PET-MAD, first guess at the structure, which DFT may not use (6 atoms): 15 s on 4 vCPUs (AMD EPYC).", "r²SCAN+rVV10 single point, 3 runs (6 atoms): from 7 s (48 k-points) to 11 s (243 k-points) on 4 vCPUs (AMD EPYC), summing to 26 s.", "r²SCAN+rVV10 relaxation (6 atoms, 64 k-points, 5 steps): 9 s on 4 vCPUs (AMD EPYC).", "r²SCAN+rVV10 relaxation (6 atoms, 243 k-points, 4 steps): 6 s on 16 vCPUs (AMD EPYC).", "r²SCAN+rVV10 single point with band energies, 2 runs (6 atoms, 64 k-points): 7 s (bands at 29 k-points) and 13 s (bands at 80 k-points) on 4 vCPUs (AMD EPYC).", "r²SCAN+rVV10+SOC single point with band energies (6 atoms, 48 k-points, bands at 10 k-points): 12 s on 4 vCPUs (AMD EPYC).", "Together these used 7.1 vCPU-minutes."]}}